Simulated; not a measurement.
{"formula": "Cs3RbAu2As2", "space_group": "Pm", "property": "relaxed structure and formation energy", "method": {"name": "r²SCAN+rVV10", "program": "dft"}, "notes": ["A learned potential took the relaxation's first steps, and DFT finished it. No distortion of lower symmetry was looked for, except any that an order of spins or orbitals brings, so the crystal may be unstable against one.", "The values with spin–orbit coupling rest on a further run, with no atom moved. All the others leave it out.", "The hull is built from a list of measured and predicted phases of these elements, in the same method. Most of those were relaxed by a learned potential and then loosely by DFT, which in a few left the potential's cell as it was.", "In our tests the cohesive energies of 22 transition metals missed by 0.4 eV per atom on average, and a compound carries its elements' errors in proportion.", "A label such as Cs1 counts that element's sites, in the structure's order.", "The formation energy is relative to bcc Cs, bcc Rb, fcc Au and grey As.", "Our list of phases has no other structure of this formula, so none was compared."], "caution": "Some of these results are doubtful; see the notes after them.", "structure": {"cell": {"a": 6.515, "b": 6.558, "c": 6.852, "beta": 108.87}, "sites": [["Cs", "1a", 0, 0, 0], ["Cs", "1a", 0.3526, 0, 0.666], ["Cs", "1b", 0.0662, 0.5, 0.3381], ["Rb", "1b", 0.7184, 0.5, 0.6663], ["Au", "2c", 0.5326, 0.2492, 0.1737], ["As", "1a", 0.7684, 0, 0.4221], ["As", "1b", 0.3105, 0.5, 0.9175]], "relaxed_in": "r²SCAN+rVV10", "before_relaxation": {"source": "a calculated one from the Open Quantum Materials Database", "space_group": "Pm", "cell": {"a": 6.695, "b": 6.701, "c": 6.721, "beta": 108.06}, "sites": [["Cs", "1a", 0, 0, 0], ["Cs", "1a", 0.3453, 0, 0.6564], ["Cs", "1b", 0.0425, 0.5, 0.3541], ["Rb", "1b", 0.6973, 0.5, 0.6944], ["Au", "2c", 0.5221, 0.2503, 0.1799], ["As", "1a", 0.7627, 0, 0.4203], ["As", "1b", 0.2888, 0.5, 0.9319]]}}, "values": {"formation_energy_eV_per_atom": -0.609, "energy_above_hull_meV_per_atom": 3, "cohesive_energy_eV_per_atom": 2.72, "band_gap_eV": 0.97, "gap_is_direct": false, "least_direct_gap_eV": 1.13, "density_g_per_cm3": 6.16, "volume_Å3_per_atom": 34.63, "magnetic_order": "none", "formation_energy_with_spin_orbit_eV_per_atom": -0.605, "band_gap_with_spin_orbit_eV": 0.91, "least_direct_gap_with_spin_orbit_eV": 1.07, "dimensions_of_bonding": 3, "is_polar": true, "nearest_neighbours_Å": {"Au–As": 2.5, "Rb–Au": 3.59, "Cs–As": 3.61, "Cs–Au": 3.67, "Cs–Rb": 3.67}, "neighbours": {"Cs1": "4 Au (2 at 3.67 and 2 at 3.96 Å), 4 As (1 at 3.67, 1 at 3.75 and 2 at 3.99 Å), 5 Cs at 3.73 to 4.40 Å and 2 Rb at 4.08 Å", "Cs2": "4 As (1 at 3.61, 1 at 3.63 and 2 at 3.76 Å), 4 Au (2 at 3.68 and 2 at 4.24 Å), 5 Cs at 3.73 to 4.40 Å and 2 Rb at 4.05 Å", "Cs3": "3 Rb (1 at 3.67, 1 at 4.11 and 1 at 4.42 Å), 4 Au (2 at 3.68 and 2 at 3.93 Å), 4 As (1 at 3.72, 1 at 3.77 and 2 at 3.95 Å) and 4 Cs (2 at 3.96 and 2 at 4.07 Å)", "Rb": "2 Au at 3.59 Å, 4 As (1 at 3.60, 1 at 3.68 and 2 at 3.74 Å) and 7 Cs at 3.67 to 4.42 Å [2 more Au at 4.36 Å]", "Au": "2 As at 2.50 Å (177° apart), 2 Au at 3.27 and 3.29 Å, 1 Rb at 3.59 Å and 5 Cs at 3.67 to 3.96 Å", "As1 and As2": "2 Au at 2.50 Å (82° apart), 6 Cs at 3.61 to 3.99 Å and 2 Rb at 3.60 to 3.74 Å"}, "lowest_mixture_of_other_formulas": [{"formula": "Cs2AuAs", "space_group": "Cmcm", "share_of_atoms": 0.5, "formation_energy_eV_per_atom": -0.623, "structure_is_by_analogy": true}, {"formula": "CsRbAuAs", "space_group": "P2_1/m", "share_of_atoms": 0.5, "formation_energy_eV_per_atom": -0.602, "structure_is_from": "OQMD"}], "energy_above_that_mixture_meV_per_atom": 3}, "notes_on_the_results": {"notes": ["No moments survive from a start with parallel spins.", "The band gap is indirect, from Γ to the zone-boundary point k = (0, 0, 0.5). The least direct gap lies at Γ. Here k is in the reciprocal axes of the conventional cell.", "At its size, the gap in r²SCAN+rVV10 is typically 20 to 40% too narrow, by our tests, and can be under half the real one."], "on_the_method": {"known_error": "On compounds with a large volume per atom in our tests, it missed measured formation enthalpies by 0.06 eV per atom and volumes by 1.7% on average. Its competing phases and elements may have used any of our builds. Put on one zero, their energies agreed within 0.13 meV per atom in nine of ten, but about one magnetic run in fifty ended in another state."}}, "run_times": {"relaxation_and_ground_state": ["The learned potential PET-MAD, first guess at the structure, which DFT may not use (8 atoms): 16 s on 4 vCPUs (AMD EPYC).", "r²SCAN+rVV10 single point, 3 runs (8 atoms): from 6 s (3×3×3 k-mesh) to 15 s (150 k-points) on 4 vCPUs (AMD EPYC), summing to 32 s.", "r²SCAN+rVV10 relaxation (8 atoms, 36 k-points, 6 steps): 31 s on 4 vCPUs (Intel Xeon).", "r²SCAN+rVV10 single point with band energies (8 atoms, 36 k-points, bands at 86 k-points): 9 s on 16 vCPUs (AMD EPYC).", "r²SCAN+rVV10 single point with band energies (8 atoms, 36 k-points, bands at 20 k-points): 18 s on 4 vCPUs (Intel Xeon).", "r²SCAN+rVV10+SOC single point with band energies (8 atoms, 3×3×3 k-mesh, bands at 12 k-points): 20 s on 16 vCPUs (Intel Xeon).", "Together these used 14 vCPU-minutes."]}}